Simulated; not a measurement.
{"formula": "TmFe4Ge2", "space_group": "Pnnm", "property": "plasma frequency and Fermi velocity", "method": {"name": "r²SCAN", "program": "Our DFT code and BoltzTraP2 26.3.1", "known_error": "In our tests on 28 metals, its plasma frequencies missed the measured ones by 13% in the median and were mostly too high, most of all in the magnets Fe and FeSn, at 1.7 and 2.6 times the measured."}, "notes": ["BoltzTraP2 interpolated the bands from 1134 irreducible k-points. The sums over the Fermi surface are at 300 K, without spin–orbit coupling. The plasma frequency is Drude's, unscreened. All electrons are taken to have one mean free path λ, which isn't calculated. Correlations that make electrons heavier are left out.", "These are the figures of the magnetic order that is given, and can change much with that order.", "The remaining notes are on the crystal's structure and ground state.", "Tm is calculated as trivalent, with its 4f electrons held in the core, so their moment and levels are left out. Its PAW file is pslibrary's, regenerated with an added f projector that was set by agreement with VASP.", "r²SCAN puts the magnetic metals Cr, Fe and Co too low in energy beside many of their compounds, so one that has been made can seem unstable, most of all where that element is among its competing phases.", "r²SCAN can give a metal moments that are too large, or that the real one lacks, and can choose the wrong order."], "structure": {"cell": {"a": 6.652, "b": 7.66, "c": 4.053}, "sites": [["Tm", "2a", 0, 0, 0], ["Fe", "4g", 0.1416, 0.3762, 0], ["Fe", "4g", 0.4392, 0.147, 0], ["Ge", "4g", 0.2533, 0.684, 0]], "relaxed_in": "r²SCAN", "starting_structure": "a calculated one from the Materials Project"}, "values": {"plasma_frequency_eV": 3.09, "rms_fermi_velocity_1e5_m_per_s": 3.46, "resistivity_times_mean_free_path_1e-16_ohm_m2": 20.2, "lowest_plasma_frequency_eV": 2.61, "highest_plasma_frequency_eV": 3.45, "resistivity_times_mean_free_path_along_best_axis_1e-16_ohm_m2": 18.5, "resistivity_times_mean_free_path_along_worst_axis_1e-16_ohm_m2": 22.6, "spin_polarisation_of_current_percent": 44}, "ground_state": {"method": "r²SCAN", "program": "our DFT code", "energy_above_hull_meV_per_atom": 31, "magnetic_order_without_4f_moments": "ferromagnetic"}, "notes_on_the_results": {"notes": ["The plasma frequency is 3.45 eV along c, 3.15 along a and 2.61 along b, with a root mean square of 3.09.", "The resistivity times λ is 18.5 × 10⁻¹⁶ Ω m² along c, 20.0 along a and 22.6 along b, with a harmonic mean of 20.2.", "The mean plasma frequency is 2.62 eV for the majority spin and 1.63 eV for the minority spin, which add in squares. In these sums the two spins have 0.20 and 0.25 states per eV and atom, with root-mean-square velocities of 4.45 and 2.44 × 10⁵ m/s. With one relaxation time, the current's spin polarisation is 44%, in favour of the majority spin."]}, "run_times": {"this_property": ["Our DFT code, r²SCAN single point with band energies, 10 runs (14 atoms, 448 k-points, spin-polarised): from 39 s (bands at 168 k-points) to 79 s (bands at 320 k-points) on 16 vCPUs, summing to 9.0 min.", "BoltzTraP2, band interpolation and Boltzmann transport, 4 runs (14 atoms, 17 bands): from 6 s (75 irreducible k-points) to 12 s (1,134 irreducible k-points) on 4 vCPUs, summing to 30 s.", "Together these used 2.4 vCPU-hours."]}}